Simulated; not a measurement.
{"formula": "MoSe2", "space_group": "R3m", "property": "point defect", "of": {"defect": "Se on Mo's site"}, "method": {"name": "HSE06 supercell at one k-point, with the atoms held where r²SCAN+rVV10 left them after a search in PBEsol, and corrected for its size", "program": "VASP 6.6.1, with our DFT code for the band gap and the permittivities, our DFT code for the step to the valence-band top, and pydefect 0.10.1 for the correction", "known_error": "This sort of defect wasn't checked systematically, but donors' levels deeper than 0.1 eV were 0.3 eV from measured ones on average, and anion vacancies' 0.5 eV. Any check of this hybrid's levels against measurement, here or in the notes, used r²SCAN's step from the supercell's highest filled level to the valence-band top. None was repeated with the hybrid's own step, which is used here. That step is calculated in our DFT code, and is taken to be the same in VASP."}, "notes": ["Charges from +2 to −4 were calculated, in a supercell of 48 atoms whose images lie 10.1 Å apart. There, at one mean-value k-point, away from Γ, VASP relaxed 27 defect structures with PBEsol, and then, with r²SCAN+rVV10, the best at each charge that the defect held. A relaxation stops, often at its first step in the second functional, once it is predicted to gain under 4 meV more in the first or 8 meV in the second, and that gain is counted. One that runs out of steps may have up to 50 meV left. The size correction (after Kumagai and Oba) uses a static permittivity of 6.9 to 16.4 by axis.", "Only the nearest neighbours are listed, so longer bonds may be left out."], "caution": "Some of these results are doubtful; see the notes after them.", "values": {"host_band_gap_eV": 1.41, "stable_charges": [1, 0, -1, -2], "transition_levels": [{"charges": "+1/0", "above_valence_band_eV": 0.04, "below_conduction_band_eV": 1.36}, {"charges": "0/-1", "above_valence_band_eV": 0.59, "below_conduction_band_eV": 0.82}, {"charges": "-1/-2", "above_valence_band_eV": 1.26, "below_conduction_band_eV": 0.15}]}, "structure": {"cell": {"a": 3.308, "c": 19.602}, "sites": [["Mo", "3a", 0, 0, 0], ["Se", "3a", 0, 0, 0.2489], ["Se", "3a", 0, 0, 0.4178]], "relaxed_in": "r²SCAN+rVV10", "starting_structure": "a calculated one from the Open Quantum Materials Database"}, "ground_state": {"method": "r²SCAN+rVV10", "program": "our DFT code", "energy_above_hull_meV_per_atom": 0, "magnetic_order": "none"}, "notes_on_the_results": {"notes": ["VASP then ran HSE06 on five of the defect's structures and on the perfect cell, with the atoms held. Those are the states that were stable in r²SCAN or might become so, and the hybrid hasn't tested any other charge. The valence-band top is the perfect cell's highest level, moved by HSE06's own step from its k-point to the true top, and the gap of 1.4 eV is HSE06's by our DFT code. The step from the perfect cell's highest filled level to the valence-band top is 0.47 eV, by two HSE06 runs in our DFT code on r²SCAN+rVV10's structures: the perfect supercell at its one k-point, and the crystal's own cell on a k-mesh. Having only one k-point shifts that level, usually downwards through the exact exchange, and counting the step from it cancels that error.", "As the Fermi level rises through the gap, the defect's charge goes from +1 to 0, then −1, then −2. (+1/0) lies 0.04 eV above the valence-band top and 1.36 eV below the conduction-band bottom. (0/−1) lies 0.59 eV above the valence-band top and 0.82 eV below the conduction-band bottom. (−1/−2) lies 1.26 eV above the valence-band top and 0.15 eV below the conduction-band bottom.", "Counting from the valence-band top, the study from r²SCAN+rVV10's energies, in the same gap, has (+1/0) at 0.03 eV; (0/−1) at 0.65 eV; (−1/−2) at 1.17 eV.", "At a charge of +1, with one unpaired electron and 62% of the atoms' spin on four Mo, it has 4 Se at 2.52 Å and 2 Mo at 2.77 Å, where Mo had 6 Se at 2.53 Å, and lies 0.7 Å off the site. At a charge of 0, it has 4 Se at 2.52 Å and 2 Mo at 2.75 Å, where Mo had 6 Se at 2.53 Å, and lies 0.8 Å off the site. At a charge of −1, with one unpaired electron and 55% of the atoms' spin on two Mo, it has 4 Se at 2.53 Å and 2 Mo at 2.76 Å, where Mo had 6 Se at 2.53 Å, and lies 0.7 Å off the site. At a charge of −2, it has 4 Se at 2.52 Å and 2 Mo at 2.77 Å, where Mo had 6 Se at 2.53 Å, and lies 0.7 Å off the site.", "That near the conduction-band bottom, and at so high a charge, (−1/−2) may not lie in the gap at all, given the error of the correction for the cell's size. Not every starting structure settled in the search for a distortion that traps a hole at a charge of −2, so a lower state at a charge of −1 may have been missed.", "The level (+1/0) lies so near the valence-band top that the charge +1 may not be stable.", "The remaining notes are on the crystal's structure and ground state.", "At its size, the gap in r²SCAN+rVV10 is typically 20 to 40% too narrow, by our tests, and can be under half the real one."]}, "run_times": {"this_property": ["Our DFT code, r²SCAN single point, 2 runs (3 atoms): 2 s (196 k-points) and 3 s (722 k-points) on 4 vCPUs (AMD EPYC).", "Our DFT code, r²SCAN single point with band energies, 4 runs (3 atoms): from 3 s (196 k-points, bands at 19 k-points) to 4 s (432 k-points, bands at 4 k-points) on 4 vCPUs (AMD EPYC), summing to 14 s.", "Our DFT code, HSE06 single point with band energies (3 atoms, 256 k-points, bands at 4 k-points): 20 s on 16 vCPUs (AMD EPYC).", "Our DFT code, r²SCAN DFPT Γ-point phonons, permittivity and Born charges with their ground state (3 atoms, 256 k-points, 256-point k-mesh for the density and further k-points of its own for the field's response): 13 s on 4 vCPUs (AMD EPYC).", "pydefect, finite-size charge corrections, 31 runs: 2 to 5 s each on 4 vCPUs (AMD EPYC), summing to 93 s.", "Our DFT code, HSE06 single point of the perfect supercell for the step to the valence-band top (48 atoms, 1 k-point): 12 s on 16 vCPUs (Intel Xeon).", "Our DFT code, HSE06 single point with band edges for the step to the valence-band top (3 atoms, 324 k-points): 8 s on 16 vCPUs (Intel Xeon).", "Its runs, timed or not, include those on the perfect crystal, and the semilocal search for the defect's structures."]}}